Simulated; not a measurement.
{"material": "ZrNCl on MoSi₂N₄", "family": "stacked monolayers of unlike semiconductors", "design": {"first": "MoSi2N4", "second": "ZrNCl"}, "what": "The band offsets of one monolayer on another. The barrier for an electron is the second sheet's conduction edge less the first's, and for a hole the first's valence edge less the second's. Where a sheet's two faces are of different elements, the one named last faces the other sheet. A polar sheet's free structure may be given either way up. No sheet's stability was tested. Structures are Cartesian, in Å.", "method": "Each free sheet is relaxed in r²SCAN+rVV10 within its structure type, after a rough relaxation in PBEsol. Its band edges against the vacuum are HSE06's, with r²SCAN's shift by spin–orbit coupling. A slightly strained common cell, relaxed in r²SCAN+rVV10, adds the dipole that joining makes. It stands for a twisted or incommensurate stack, on which the spacing and binding depend. The sheets' mixing of states and screening of each other are left out, as are excitons, and an alloy is one ordered cell. All is in VASP, without spin polarisation.", "check_against_measurements": {"summary": "No barrier for electrons was scored against a measurement in this family. Five between dichalcogenides of Mo, W or Pt were missed by 0.07 eV on average (Baranowski 2017, Li 2021, Catanzaro 2023, Zhao 2024, Zhang 2025). The one that was found for another sheet, from MoS₂ into BN, is converted from two measurements for holes that disagree (Xing 2020, Huberich 2026), and the calculation is 1.3 eV under their mean. The barrier for holes failed its check, mostly through doubtful measurements that it missed by up to 2.8 eV, as from WSe₂ into SnS₂ (Zribi 2019). It was 0.4 to 0.5 eV too small into BN from three dichalcogenides (Ulstrup 2019, Sushko 2020, Magorrian 2022), and 0.4 too large from MoSe₂ into PbI₂ (Xiao 2020). From WS₂ into GaS it is 0.97 eV, against 0.58 for stoichiometric GaS and 0.92 for a sulphur-poor film (Lu 2021). The least change below is a guess from those misses. No binding energy was checked.", "properties": {"barrier for electrons": {"bar": "unchecked", "least_change_taken_as_resolved": "0.6 eV"}}, "failed": {"barrier for holes": "an error in a change of 1.12 eV, against a bar of 0.35 and 1.07 for predicting no change, mostly through three doubtful measurements among nine"}}, "first": {"name": "MoSi2N4", "formula": "MoSi2N4", "structure_type": "seven planes, like MoSi₂N₄", "edges_against_the_facing_vacuum_eV": {"r2SCAN": {"valence": -5.444, "conduction": -3.516}, "HSE06": {"valence": -5.892, "conduction": -3.493}, "HSE06_with_spin_orbit_shift": {"valence": -5.893, "conduction": -3.497}}, "edges_in_this_cell's_zone": ["Γ", "K"], "gap_eV": 2.396, "least_direct_gap_eV": 2.538, "vacuum_rise_from_far_to_facing_side_eV": -0.0, "before_relaxing": {"symbols": ["N", "Si", "N", "Mo", "N", "Si", "N"], "cell": [[2.9484, 0.0, 0.0], [-1.4742, 2.553389, 0.0], [0.0, 0.0, 21.283563]], "positions": [[1.4742, 0.85113, 7.0], [0.0, 1.70226, 7.643982], [0.0, 1.70226, 9.463982], [0.0, 0.0, 10.641782], [0.0, 1.70226, 11.819581], [0.0, 1.70226, 13.639581], [1.4742, 0.85113, 14.283563]]}, "relaxed": {"symbols": ["N", "Si", "N", "Mo", "N", "Si", "N"], "cell": [[2.891217, 0.0, 0.0], [-1.445609, 2.503867, 0.0], [0.0, 0.0, 20.957404]], "positions": [[1.445609, 0.834622, 7.0], [0.0, 1.669245, 7.495911], [0.0, 1.669245, 9.231317], [0.0, -0.0, 10.478702], [0.0, 1.669245, 11.726088], [0.0, 1.669245, 13.461494], [1.445609, 0.834622, 13.957404]]}}, "second": {"name": "ZrNCl", "formula": "ZrNCl", "structure_type": "like β-ZrNCl", "edges_against_the_facing_vacuum_eV": {"r2SCAN": {"valence": -6.923, "conduction": -4.716}, "HSE06": {"valence": -7.365, "conduction": -4.481}, "HSE06_with_spin_orbit_shift": {"valence": -7.365, "conduction": -4.483}}, "edges_in_this_cell's_zone": ["Γ", "K"], "gap_eV": 2.881, "least_direct_gap_eV": 3.187, "vacuum_rise_from_far_to_facing_side_eV": -0.0, "before_relaxing": {"symbols": ["Cl", "Zr", "N", "N", "Zr", "Cl"], "cell": [[3.62, 0.0, 0.0], [-1.81, 3.135012, 0.0], [0.0, 0.0, 20.143708]], "positions": [[1.81, 1.045004, 7.0], [0.0, 0.0, 8.771854], [-0.0, 2.090008, 9.221854], [0.0, 0.0, 10.921854], [-0.0, 2.090008, 11.371854], [1.81, 1.045004, 13.143708]]}, "relaxed": {"symbols": ["Cl", "Zr", "N", "N", "Zr", "Cl"], "cell": [[3.605669, 0.0, 0.0], [-1.802835, 3.122601, 0.0], [0.0, 0.0, 20.232315]], "positions": [[1.802835, 1.040867, 7.0], [0.0, -0.0, 8.803427], [0.0, 2.081734, 9.259078], [0.0, -0.0, 10.973237], [0.0, 2.081734, 11.428889], [1.802835, 1.040867, 13.232315]]}}, "alignment": "type II, with electrons in ZrNCl and holes in MoSi₂N₄, 1.42 eV apart", "barriers_from_first_into_second_eV": {"electron": -0.978, "hole": 1.463}, "stack": {"principal_strains": [[-0.0282, -0.0282], [0.0308, 0.0308]], "spacing_A": 3.27, "rigid_binding_meV_per_A2": 16.61, "rise_of_second_sheet_by_the_dipole_eV": 0.009, "before_relaxing": {"symbols": ["N", "Si", "N", "Mo", "N", "Si", "N", "N", "Si", "N", "Mo", "N", "Si", "N", "N", "Si", "N", "Mo", "N", "Si", "N", "N", "Si", "N", "Mo", "N", "Si", "N", "N", "Si", "N", "Mo", "N", "Si", "N", "N", "Si", "N", "Mo", "N", "Si", "N", "N", "Si", "N", "Mo", "N", "Si", "N", "Cl", "Zr", "N", "N", "Zr", "Cl", "Cl", "Zr", "N", "N", "Zr", "Cl", "Cl", "Zr", "N", "N", "Zr", "Cl", "Cl", "Zr", "N", "N", "Zr", "Cl"], "cell": [[7.433617, 0.0, 0.0], [-3.716808, 6.437702, 0.0], [0.0, 0.0, 30.321719]], "positions": [[3.716809, 2.145901, 7.0], [3.185836, 0.613115, 7.495911], [3.185836, 0.613115, 9.231317], [4.778754, 0.919672, 10.478702], [3.185836, 0.613115, 11.726088], [3.185836, 0.613115, 13.461494], [3.716809, 2.145901, 13.957404], [3.185837, 4.904916, 7.0], [2.654863, 3.37213, 7.495911], [2.654863, 3.37213, 9.231317], [4.247782, 3.678687, 10.478702], [2.654863, 3.37213, 11.726088], [2.654863, 3.37213, 13.461494], [3.185837, 4.904916, 13.957404], [1.061946, 3.065573, 7.0], [0.530972, 1.532786, 7.495911], [0.530972, 1.532786, 9.231317], [2.123891, 1.839343, 10.478702], [0.530972, 1.532786, 11.726088], [0.530972, 1.532786, 13.461494], [1.061946, 3.065573, 13.957404], [6.371672, 1.22623, 7.0], [2.123891, 6.131145, 7.495911], [2.123891, 6.131145, 9.231317], [0.0, 0.0, 10.478702], [2.123891, 6.131145, 11.726088], [2.123891, 6.131145, 13.461494], [6.371672, 1.22623, 13.957404], [0.530973, 5.824588, 7.0], [0.0, 4.291801, 7.495911], [0.0, 4.291801, 9.231317], [1.592918, 4.598358, 10.478702], [0.0, 4.291801, 11.726088], [0.0, 4.291801, 13.461494], [0.530973, 5.824588, 13.957404], [-1.592917, 3.985245, 7.0], [5.309727, 2.452458, 7.495911], [5.309727, 2.452458, 9.231317], [-0.530972, 2.759015, 10.478702], [5.309727, 2.452458, 11.726088], [5.309727, 2.452458, 13.461494], [-1.592917, 3.985245, 13.957404], [1.592918, 0.306558, 7.0], [-2.654863, 5.211473, 7.495911], [-2.654863, 5.211473, 9.231317], [-1.061945, 5.51803, 10.478702], [-2.654863, 5.211473, 11.726088], [-2.654863, 5.211473, 13.461494], [1.592918, 0.306558, 13.957404], [5.885213, 1.24295, 23.321719], [-1.548404, 3.388851, 21.518292], [0.31, 2.3159, 21.062641], [-1.548404, 3.388851, 19.348482], [0.31, 2.3159, 18.89283], [5.885213, 1.24295, 17.089404], [2.168404, 1.24295, 23.321719], [2.168405, 3.388851, 21.518292], [4.026809, 2.3159, 21.062641], [2.168405, 3.388851, 19.348482], [4.026809, 2.3159, 18.89283], [2.168404, 1.24295, 17.089404], [4.026809, 4.461801, 23.321719], [0.31, 0.17, 21.518292], [-1.548404, 5.534751, 21.062641], [0.31, 0.17, 19.348482], [-1.548404, 5.534751, 18.89283], [4.026809, 4.461801, 17.089404], [0.31, 4.461801, 23.321719], [4.026809, 0.17, 21.518292], [2.168405, 5.534751, 21.062641], [4.026809, 0.17, 19.348482], [2.168405, 5.534751, 18.89283], [0.31, 4.461801, 17.089404]]}, "relaxed": {"symbols": ["N", "Si", "N", "Mo", "N", "Si", "N", "N", "Si", "N", "Mo", "N", "Si", "N", "N", "Si", "N", "Mo", "N", "Si", "N", "N", "Si", "N", "Mo", "N", "Si", "N", "N", "Si", "N", "Mo", "N", "Si", "N", "N", "Si", "N", "Mo", "N", "Si", "N", "N", "Si", "N", "Mo", "N", "Si", "N", "Cl", "Zr", "N", "N", "Zr", "Cl", "Cl", "Zr", "N", "N", "Zr", "Cl", "Cl", "Zr", "N", "N", "Zr", "Cl", "Cl", "Zr", "N", "N", "Zr", "Cl"], "cell": [[7.433617, 0.0, 0.0], [-3.716808, 6.437702, 0.0], [0.0, 0.0, 30.405786]], "positions": [[3.716685, 2.145975, 7.000682], [3.185872, 0.612955, 7.532221], [3.18567, 0.612933, 9.263368], [4.778393, 0.920214, 10.535416], [3.186202, 0.614337, 11.809715], [3.185872, 0.613963, 13.541047], [3.717463, 2.146661, 14.075677], [3.1855, 4.905022, 7.000107], [2.65444, 3.372249, 7.532209], [2.6547, 3.372484, 9.263236], [4.247488, 3.678801, 10.535592], [2.654839, 3.371144, 11.809348], [2.654557, 3.371664, 13.540564], [3.183543, 4.905857, 14.065536], [1.061727, 3.065576, 7.000668], [0.531177, 1.532553, 7.532204], [0.530852, 1.5332, 9.263171], [2.124302, 1.839509, 10.535264], [0.532328, 1.533132, 11.806338], [0.532137, 1.532206, 13.535768], [1.061735, 3.0639, 14.072945], [6.37165, 1.226563, 7.0], [2.123933, 6.131746, 7.532205], [2.123559, 6.131102, 9.26319], [7.4e-05, 3.7e-05, 10.534944], [2.123085, 6.13115, 11.805692], [2.123425, 6.131856, 13.53463], [6.372876, 1.226528, 14.059954], [0.531022, 5.824672, 7.000653], [-0.000114, 4.29193, 7.533365], [-0.000237, 4.292025, 9.263909], [1.592641, 4.598011, 10.536038], [1.7e-05, 4.291892, 11.81116], [0.000321, 4.292211, 13.542809], [0.532058, 5.826195, 14.071783], [-1.59312, 3.985514, 7.000741], [5.309731, 2.452821, 7.532202], [5.309837, 2.45272, 9.263326], [-0.53122, 2.759428, 10.536234], [5.308539, 2.453606, 11.808659], [5.309586, 2.453527, 13.539341], [-1.593487, 3.985799, 14.074341], [1.592909, 0.306474, 7.000063], [-2.655451, 5.211504, 7.532268], [-2.654546, 5.211566, 9.26338], [-1.061777, 5.518334, 10.536815], [-2.655012, 5.210938, 11.808114], [-2.65586, 5.210862, 13.53834], [1.592266, 0.305318, 14.067778], [5.884797, 1.241244, 23.405786], [-1.547312, 3.388748, 21.643644], [0.310576, 2.315584, 21.216759], [-1.546821, 3.389594, 19.528211], [0.311463, 2.316668, 19.100931], [5.878676, 1.242425, 17.343868], [2.167944, 1.241216, 23.405772], [2.169464, 3.388732, 21.643433], [4.027074, 2.315641, 21.216553], [2.169004, 3.390095, 19.527621], [4.028176, 2.316072, 19.100899], [2.168577, 1.244899, 17.33786], [4.026289, 4.460122, 23.405736], [0.311237, 0.169776, 21.643388], [-1.548425, 5.534556, 21.216807], [0.311128, 0.170508, 19.526935], [-1.547296, 5.534732, 19.100496], [4.028267, 4.459557, 17.339168], [0.309619, 4.460119, 23.405676], [4.027569, 0.169756, 21.643574], [2.168813, 5.534912, 21.216683], [4.026943, 0.169613, 19.527926], [2.169473, 5.53544, 19.101175], [0.30728, 4.459096, 17.336279]]}}, "run_times": ["r²SCAN+rVV10 relaxation of a free sheet in VASP, on 11×11 k-points (7 atoms): 274 s on 16 vCPUs (AMD EPYC).", "r²SCAN and HSE06 bands of a free sheet in VASP, on 18×18 k-points, 2 runs (6 to 7 atoms): 616 to 652 s each on 16 vCPUs (AMD EPYC).", "r²SCAN bands of a free sheet with spin–orbit coupling in VASP, on 36×36 k-points, 2 runs (6 to 7 atoms): 454 to 865 s each on 16 vCPUs (AMD EPYC).", "r²SCAN+rVV10 relaxation of a free sheet in VASP, on 9×9 k-points (6 atoms): 599 s on 16 vCPUs (AMD EPYC).", "r²SCAN+rVV10 search for the stack's spacing in VASP, on 3×3 k-points (73 atoms): 653 s on 16 vCPUs (AMD EPYC).", "r²SCAN+rVV10 relaxation of the stack in VASP, on 3×3 k-points (73 atoms): 1,576 s on 16 vCPUs (AMD EPYC).", "r²SCAN+rVV10 energy and dipole of the stack in VASP, on 3×3 k-points (73 atoms): 494 s on 16 vCPUs (AMD EPYC).", "r²SCAN+rVV10 energy and dipole of the stack's lower sheet in VASP, on 3×3 k-points (49 atoms): 649 s on 16 vCPUs (Intel Xeon).", "r²SCAN+rVV10 energy and dipole of the stack's upper sheet in VASP, on 3×3 k-points (24 atoms): 237 s on 16 vCPUs (AMD EPYC)."]}